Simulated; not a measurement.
{"formula": "Cs2ZnOs(CN)6", "space_group": "Fm-3m", "property": "orbital make-up of the electronic states", "method": {"name": "r²SCAN, with Löwdin's projections of the states", "program": "our DFT code", "known_error": "In our tests on 61 crystals, our DFT code and VASP agreed within 0.05 eV on a centre and 1 point on a share nine times in ten, but another choice of orbitals often changes a share by 10 to 60% of itself, and typically moves a centre by 0.1 eV, or by 0.3 for an early metal's d and 0.7 for a metal's p."}, "notes": ["Our DFT code projects the states on free atoms' orbitals, made orthogonal by Löwdin's method, and our own script averages over energy, so counts and shares are approximate.", "A shell's centre is the mean energy of the middle 80% of its filled states, over all its element's atoms, and its marks are the means around their 10% and 90% points. Its count includes its share of the bonds, so a formally empty shell has one too.", "What a shell has below the lowest energy that is counted, as in the 2s bands of N, O and F, is left out, so its count can be short.", "In our tests against measurement (in arXiv:1505.05245 and arXiv:2007.11150), r²SCAN put the d states of Zn and Cd 1.6 to 3.2 eV too high.", "Energies are from the valence-band top, and states are counted down to −12 eV, or −17 for Cs 5p and Zn 3d. A shell may have gaps between its marks, so its centre is a mean and needn't be a level. Weight in a distant band can pull a mark far out, and the centre too.", "The shares of the highest filled and the lowest empty state are means over any states that are degenerate with them. Those within 0.3 eV can differ, since a flatter band nearby can outweigh that state.", "The rest of the states lies in shells that aren't named, such as most elements' outer s, or in no orbital, as between the atoms. Most metals' empty p shells aren't projected on, so their neighbours' counts and shares take in part of that weight.", "The empty d shell of Cs isn't projected on, so the other atoms' shares take in part of that weight.", "These states are calculated without spin–orbit coupling, which would split Cs 5p and Os 5d.", "The remaining notes are on the crystal's structure and ground state.", "The gap in r²SCAN is typically 20 to 30% too narrow, by our tests.", "With spin–orbit coupling a gap in r²SCAN is usually too narrow, so it needn't be nearer the real one than the gap without."], "structure": {"cell": {"a": 10.614}, "sites": [["Cs", "8c", 0.25, 0.25, 0.25], ["Zn", "4a", 0, 0, 0], ["Os", "4b", 0.5, 0.5, 0.5], ["C", "24e", 0.31, 0, 0], ["N", "24e", 0.2, 0, 0]], "relaxed_in": "r²SCAN", "starting_structure": "a calculated one from the Materials Cloud three-dimensional crystals database, as copied in the data set Massive Atomic Diversity"}, "values": {"filled_shells": {"Cs 5p": {"electrons_per_atom": 6.0, "centre_eV": -7.79, "lower_mark_eV": -7.9, "upper_mark_eV": -7.6}, "Zn 3d": {"electrons_per_atom": 9.9, "centre_eV": -4.52, "lower_mark_eV": -6.1, "upper_mark_eV": -2.2}, "Os 5d": {"electrons_per_atom": 6.7, "centre_eV": -2.45, "lower_mark_eV": -7.2, "upper_mark_eV": -0.1}, "C 2p": {"electrons_per_atom": 2.5, "centre_eV": -3.89, "lower_mark_eV": -7.0, "upper_mark_eV": -2.6}, "N 2p": {"electrons_per_atom": 3.8, "centre_eV": -3.63, "lower_mark_eV": -6.7, "upper_mark_eV": -1.1}}, "shares_within_0.3_eV_of_the_valence_band_top_percent": {"Os 5d": 61, "N 2p": 37, "the rest": 1}, "shares_within_0.3_eV_of_the_conduction_band_bottom_percent": {"C 2p": 49, "N 2p": 35, "the rest": 16}, "shares_of_the_highest_filled_state_percent": {"Os 5d": 61, "N 2p": 38, "the rest": 1}, "shares_of_the_lowest_empty_state_percent": {"C 2p": 51, "N 2p": 36, "the rest": 13}}, "ground_state": {"method": "r²SCAN", "program": "our DFT code", "energy_above_hull_meV_per_atom": 0, "magnetic_order": "none"}, "notes_on_the_results": {"notes": ["The highest energy at which Cs 5p holds most of the states is −7.59 eV, with no empty range between that and the next filled states."]}, "run_times": {"this_property": ["Our DFT code, r²SCAN single point with density of states (16 atoms, 4×4×4 k-mesh, 9×9×9 k-mesh for the density of states): 7 s on 16 vCPUs (AMD EPYC)."]}}